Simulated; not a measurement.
{"formula": "CaWSbO6", "space_group": "C2/c", "property": "Bader charges", "method": {"name": "r²SCAN+U (U = 3 eV on W), with Bader's analysis of the density", "program": "our DFT code", "known_error": "In our tests on over 100 crystals, our DFT code's and VASP's mean charges of an element differed by 0.01 e in the median, and by about 0.3 e at most, in perchlorates, where our DFT code's match a calculation with all the electrons."}, "notes": ["A Bader charge is not an oxidation state: in a salt it's usually smaller, and in an alloy it also counts how the atoms share the space.", "Our own script averages the atoms' charges, and gives any maximum of the density on a bond between two like atoms of a non-metal or metalloid to those atoms.", "The values leave out spin–orbit coupling.", "The remaining notes are on the crystal's structure and ground state.", "The gap in r²SCAN+U may be too narrow, but a U on Mo or W can also open a gap in a crystal that is really a metal.", "The magnetic orders were compared without spin–orbit coupling, which is strong on W, and can change which is lowest.", "r²SCAN+U can choose the wrong magnetic order, or give one to a crystal that really has none.", "A U can give moments to a compound with one d electron that really has none, as it does the metal SrVO₃, and VO₂, whose ions really pair.", "With a U, an order of the d orbitals can distort a crystal far more than it really does."], "values": {"mean_charges_e": {"Ca": 1.69, "W": 2.9, "Sb": 3.03, "O": -1.27}, "mean_basin_volumes_Å3": {"Ca": 12.6, "W": 9.9, "Sb": 9.1, "O": 14.8}}, "structure": {"cell": {"a": 5.225, "b": 9.323, "c": 9.883, "beta": 90.68}, "sites": [["Ca", "4a", 0, 0, 0], ["W", "4e", 0, 0.3355, 0.25], ["Sb", "4e", 0, 0.662, 0.25], ["O", "8f", 0.1256, 0.4966, 0.1405], ["O", "8f", 0.1848, 0.1818, 0.1416], ["O", "8f", 0.1886, 0.1883, 0.6435]], "relaxed_in": "r²SCAN+U (U = 3 eV on W)", "starting_structure": "a calculated one from the Alexandria database"}, "ground_state": {"method": "r²SCAN+U", "program": "our DFT code", "energy_above_hull_meV_per_atom": 125, "magnetic_order": "antiferromagnetic"}, "notes_on_the_results": {"notes": ["The remaining notes are on the crystal's structure and ground state.", "The crystal's relaxation began in space group P-31c with 18 atoms in the primitive cell, and didn't keep that symmetry."]}, "run_times": {"this_property": ["Our DFT code, r²SCAN+U single point with Bader charges (36 atoms, 96 k-points, spin-polarised): 85 s on 16 vCPUs (AMD EPYC)."]}}